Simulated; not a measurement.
{"formula": "Cr2Ti3Sb(PO4)6", "space_group": "P1", "property": "magnetic ground state among collinear orders", "method": {"name": "r²SCAN+U (U = 1 eV on Cr and 1.4 eV on Ti)", "program": "dft", "known_error": "On oxides and halides with a U in our tests, it told rightly whether a magnet has a net moment or is an antiferromagnet in 158 of 184, missed measured ordered moments by 0.3 μB on average, and gave an order to 10 of 11 that really have none. Its competing phases and elements may have used any of our builds. Put on one zero, their energies agreed within 0.13 meV per atom in nine of ten, but about one magnetic run in fifty ended in another state."}, "notes": ["The moments are spins alone, and a site's is that within a sphere whose radius is about 0.4 of its atom's shortest bond.", "A label such as Cr2 counts that element's sites, in the structure's order.", "The values with spin–orbit coupling rest on a further run, with no atom moved and the spins started along c. All the others leave it out.", "In our tests on oxides, the gap in r²SCAN with a U missed measured ones by 0.5 eV on average, and was about as often too wide as too narrow.", "With a U, an order of the d orbitals can distort a crystal far more than it really does."], "caution": "Some of these results are doubtful; see the notes after them.", "values": {"magnetic_order": "ferrimagnetic", "kind_of_order_is_decided_in_this_method": false, "net_moment_μB_per_formula_unit": 7.0, "magnetisation_T": 0.18, "site_moments_μB": {"Cr2": 3.24, "Cr1": 3.14, "Ti1": -0.7}, "with_spin_orbit": {"sizes_of_spin_moments_μB": {"Cr": 3.19, "Ti": {"from": 0.0, "to": 0.7}}, "net_spin_moment_μB_per_formula_unit": 7.0}, "without_it_on_the_same_k_points": {"sizes_of_spin_moments_μB": {"Cr": 3.19, "Ti": {"from": 0.0, "to": 0.7}}, "net_spin_moment_μB_per_formula_unit": 7.0}, "list_of_orders": [{"order": "spins opposed in all of the Cr1–Ti1 pairs at 3.04 Å, none of the Cr2–Ti1 pairs at 4.87 Å, none at 5.00 Å and none at 5.13 Å", "energy_meV_per_magnetic_atom": -8.9}, {"order": "spins opposed in all of the Cr1–Ti1 pairs at 3.04 Å, all of the Cr2–Ti1 pairs at 4.87 Å, none at 5.00 Å and none at 5.13 Å", "energy_meV_per_magnetic_atom": -8.8}, {"order": "spins opposed in all of the Cr1–Ti1 pairs at 3.04 Å, all of the Cr2–Ti1 pairs at 4.87 Å, none at 5.00 Å and all at 5.13 Å", "energy_meV_per_magnetic_atom": -8.8}, {"order": "the ground state's order (spins opposed in all of the Cr1–Ti1 pairs at 3.04 Å, all of the Cr2–Ti1 pairs at 4.87 Å, all at 5.00 Å and all at 5.13 Å)", "energy_meV_per_magnetic_atom": -8.7}, {"order": "parallel spins", "energy_meV_per_magnetic_atom": 0}]}, "structure": {"cell": {"a": 8.557, "b": 8.567, "c": 8.599, "alpha": 119.54, "beta": 92.53, "gamma": 116.59}, "sites": [["Cr", "1a", 0, 0, 0], ["Cr", "1a", 0.4804, 0.9609, 0.4875], ["Ti", "1a", 0.1166, 0.2663, 0.847], ["Ti", "1a", 0.3369, 0.6689, 0.6378], ["Ti", "1a", 0.6298, 0.2652, 0.3547], ["Sb", "1a", 0.842, 0.6681, 0.1214], ["P", "1a", 0.0058, 0.7504, 0.5657], ["P", "1a", 0.253, 0.7764, 0.0301], ["P", "1a", 0.4514, 0.497, 0.2413], ["P", "1a", 0.5044, 0.4373, 0.7219], ["P", "1a", 0.7126, 0.1592, 0.9435], ["P", "1a", 0.9499, 0.1873, 0.4413], ["O", "1a", 0.0138, 0.9372, 0.7422], ["O", "1a", 0.1, 0.4161, 0.5151], ["O", "1a", 0.1316, 0.8533, 0.0055], ["O", "1a", 0.1455, 0.5568, 0.9946], ["O", "1a", 0.2009, 0.787, 0.6067], ["O", "1a", 0.2672, 0.3261, 0.0781], ["O", "1a", 0.3525, 0.3333, 0.7838], ["O", "1a", 0.3582, 0.7601, 0.8862], ["O", "1a", 0.4022, 0.9411, 0.2343], ["O", "1a", 0.4159, 0.6582, 0.403], ["O", "1a", 0.4526, 0.5234, 0.6218], ["O", "1a", 0.5092, 0.3827, 0.301], ["O", "1a", 0.5336, 0.2612, 0.5684], ["O", "1a", 0.564, 0.9644, 0.7451], ["O", "1a", 0.6058, 0.6286, 0.1946], ["O", "1a", 0.6616, 0.1613, 0.1132], ["O", "1a", 0.6889, 0.6245, 0.8819], ["O", "1a", 0.7236, 0.3438, 0.9482], ["O", "1a", 0.7551, 0.1537, 0.4155], ["O", "1a", 0.8499, 0.5378, 0.5283], ["O", "1a", 0.8952, 0.1661, 0.9552], ["O", "1a", 0.9533, 0.0413, 0.2469], ["O", "1a", 0.9648, 0.7452, 0.391], ["O", "1a", 0.9759, 0.139, 0.5849]], "relaxed_in": "r²SCAN+U (U = 1 eV on Cr and 1.4 eV on Ti)", "starting_structure": "a calculated one from the Alexandria database"}, "ground_state": {"method": "r²SCAN+U", "program": "dft", "energy_above_hull_meV_per_atom": 91}, "notes_on_the_results": {"notes": ["By their coarse meshes of k-points, the list's energies can be several meV off.", "The crystal's relaxation moved far from the starting structure.", "The crystal's relaxation began in space group R3 with 36 atoms in the primitive cell, and didn't keep that symmetry.", "The magnetic order is undecided, since the lowest states are too close to rank with confidence. One of them has opposed spins and no net moment, and the values are for another. Spins are opposed in all of the Cr1–Ti1 pairs at 3.00 Å.", "No state is clearly lower than this one, of those found from 32 collinear starts. The list's distances and energies, per magnetic atom, are from rougher runs with fewer k-points, on the structure relaxed from parallel spins. With the two compared states relaxed and with the full k-points, this state lies 10.3 meV per magnetic atom below parallel spins. The list leaves out further states, from −8.7 up. The atoms that count as magnetic here are all of the Cr and 1/3 of the Ti.", "The electrons with a U may settle in several states, and this is the lowest that a search found in this cell. The orbitals with a U have less symmetry than the starting structure, and the atoms were free to follow. A run that starts from free atoms' orbitals, with high parallel spins, ends instead in a metal. That lies 15 meV per atom above the lowest state that a search of the orbitals finds, with both on a starting guess that a learned potential had relaxed and DFT hadn't."]}}